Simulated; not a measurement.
{"formula": "LuVO4", "space_group": "P4/nbm", "property": "elastic stiffness", "method": {"name": "r²SCAN, from the stresses under strains of about 1% with the atoms relaxed, at 0 K", "program": "dft", "known_error": "In our tests of r²SCAN on semiconductors and insulators without moments, the bulk modulus was typically 6% from the measured one (167 crystals), and the shear modulus 4%, mostly too high (57)."}, "notes": ["The constants are the independent ones, in Voigt's notation, with x along a and y in the plane of a and b.", "The first three moduli are a polycrystal's, as Hill's means of Reuss's and Voigt's bounds, and they give the sound speeds and the Debye temperature. The hydrostatic bulk modulus is a single crystal's, in the limit of zero pressure. The minimum conductivity is Cahill's estimate of what vibrations alone would carry in the same solid fully disordered, at high temperature, and isn't the crystal's.", "An elastically stable crystal can still have unstable vibrations.", "The remaining notes are on the crystal's structure and ground state.", "In our tests on thirteen oxides of pentavalent V, the gap in r²SCAN was from 13% narrower than the measured one to 30% wider, and more often wider."], "structure": {"origin_choice": 2, "cell": {"a": 5.335, "c": 4.714}, "sites": [["Lu", "2a", 0.25, 0.25, 0], ["V", "2d", 0.75, 0.25, 0.5], ["O", "8m", 0.0767, 0.9233, 0.2587]], "relaxed_in": "r²SCAN", "starting_structure": "a calculated one from the Open Quantum Materials Database"}, "values": {"bulk_modulus_GPa": 164, "shear_modulus_GPa": 58.7, "young_modulus_GPa": 157, "poisson_ratio": 0.34, "elastically_stable": true, "elastic_constants_GPa": {"C11": 233, "C12": 108, "C13": 123, "C33": 324, "C44": 48.0, "C66": 58.6}, "density_g_per_cm3": 7.18, "hydrostatic_bulk_modulus_GPa": 162, "bulk_modulus_bounds_GPa": [162, 167], "shear_modulus_bounds_GPa": [57.4, 60.0], "universal_anisotropy_index": 0.26, "bulk_over_shear_modulus": 2.8, "young_moduli_along_x_y_z_GPa": [166, 166, 235], "linear_compressibilities_along_x_y_z_per_TPa": [2.51, 2.51, 1.17], "longitudinal_sound_speed_km_per_s": 5.81, "transverse_sound_speed_km_per_s": 2.86, "mean_sound_speed_km_per_s": 3.21, "debye_temperature_K": 427, "minimum_lattice_thermal_conductivity_W_per_m_K": 1.3}, "measured": ["Measured on LuVO4 (I41/amd): bulk modulus 147 GPa (powder, high-pressure X-ray diffraction in methanol-ethanol).", "Measured on LuVO4 (zircon-type, I41/amd): density 6.266 g/cm³ (single crystal, 296 K, X-ray density, single-crystal X-ray diffraction).", "Measured on LuVO4 (zircon type, I41/amd): density 6.23 g/cm³."], "ground_state": {"method": "r²SCAN", "program": "dft", "energy_above_hull_meV_per_atom": 75, "magnetic_order": "none"}, "notes_on_the_results": {"notes": ["The remaining notes are on the crystal's structure and ground state.", "The crystal's relaxation began in space group P2/c with 12 atoms in the primitive cell, and ended within 0.03 Å of the higher symmetry of space group P4/nbm.", "The crystal lies 75 meV per atom above another structure of this formula, a measured one (COD 9013518) in space group I4_1/amd."]}, "run_times": {"this_property": ["r²SCAN relaxation in a fixed cell for the elastic constants, 9 runs (12 atoms, 128 k-points): from 6 s (1 step) to 15 s (5 steps) on 16 vCPUs (AMD EPYC), summing to 95 s."]}}